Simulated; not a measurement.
{"material": "CaNiN", "structure_type": "space group P4_2/mmc", "space_group": "P4_2/mmc (131)", "method": "Plane-wave PAW DFT, on a perfect, fully ordered crystal. r²SCAN, PBEsol and RPBE each relaxed it at 0 K within its space group, and searched its primitive cell for a lower electronic or magnetic state. Each keeps its own lattice. The main method is r²SCAN, whose lattice and moments any further method takes, with no such search. Spin–orbit coupling is left out unless it's named. The linearised Boltzmann equation was solved with harmonic phonons and their couplings from density-functional perturbation theory. It leaves out thermal expansion, anharmonicity, defects, and scattering by other electrons or by spins. A mean resistivity is that of the mean conductivity. A mean free path is the Fermi surface's ρλ over the resistivity, unless it's weighted by the current.", "lab_check": "This method missed its lab check. At room temperature the main method differed from the measured phonon-limited resistivities of 10 compounds by a factor of 1.6 on average (7 too low). Studies of one compound can differ by 70%. It differed from 16 less certain values, most of which include defects' resistance, by a factor of 1.9 on average (15 too low).", "conventional_cell_by_method": {"r²SCAN": {"a_A": 3.528, "c_A": 7.0354}, "PBEsol": {"a_A": 3.5107, "c_A": 6.9679}, "RPBE": {"a_A": 3.5868, "c_A": 7.1829}}, "primitive_cell_in_r²SCAN": {"vectors_A": [[3.528, 0.0, 0.0], [0.0, 3.528, 0.0], [0.0, 0.0, 7.0354]], "fractional_sites": [["Ca", 0.0, 0.0, 0.25], ["Ca", 0.0, 0.0, 0.75], ["Ni", 0.5, 0.5, 0.0], ["Ni", 0.5, 0.5, 0.5], ["N", 0.0, 0.5, 0.0], ["N", 0.5, 0.0, 0.5]]}, "by_method": {"r²SCAN": {"resistivity_uohm_cm": {"295 K": {"along a": 2.69, "along c": 115.0, "mean": 3.98}, "373 K": {"along a": 3.67, "along c": 156.0, "mean": 5.44}, "673 K": {"along a": 7.57, "along c": 317.0, "mean": 11.2}}, "at_295_K": {"mean_free_path_nm": {"along a": 35.1, "along c": 29.7}, "current_weighted_mean_free_path_nm": {"along a": 36.3, "along c": 32.1}}, "on_the_0_K_Fermi_surface": {"electron_phonon_coupling": 0.0693, "transport_coupling": {"along a": 0.072, "along c": 0.0882}, "log_mean_phonon_meV": 31.8, "squared_plasma_energy_eV2": {"along a": 24.4, "along c": 0.671}}}, "PBEsol": {"resistivity_uohm_cm": {"295 K": {"along a": 2.74, "along c": 97.5, "mean": 4.05}, "373 K": {"along a": 3.76, "along c": 134.0, "mean": 5.56}, "673 K": {"along a": 7.69, "along c": 269.0, "mean": 11.4}}, "at_295_K": {"mean_free_path_nm": {"along a": 34.6, "along c": 26.1}, "current_weighted_mean_free_path_nm": {"along a": 35.8, "along c": 29.6}}, "on_the_0_K_Fermi_surface": {"electron_phonon_coupling": 0.0715, "transport_coupling": {"along a": 0.0707, "along c": 0.101}, "log_mean_phonon_meV": 31.5, "squared_plasma_energy_eV2": {"along a": 23.5, "along c": 0.892}}}, "RPBE": {"resistivity_uohm_cm": {"295 K": {"along a": 2.96, "along c": 132.0, "mean": 4.4}, "373 K": {"along a": 4.04, "along c": 180.0, "mean": 6.0}, "673 K": {"along a": 8.32, "along c": 361.0, "mean": 12.3}}, "at_295_K": {"mean_free_path_nm": {"along a": 32.8, "along c": 29.3}, "current_weighted_mean_free_path_nm": {"along a": 33.9, "along c": 31.9}}, "on_the_0_K_Fermi_surface": {"electron_phonon_coupling": 0.0686, "transport_coupling": {"along a": 0.0688, "along c": 0.0791}, "log_mean_phonon_meV": 29.7, "squared_plasma_energy_eV2": {"along a": 21.6, "along c": 0.542}}}}, "mean_resistivity_at_295_K": {"range_across_methods_as_percent_of_their_mean": 10.0, "over_copper's_in_the_same_functional": {"r²SCAN": 2.4, "PBEsol": 2.5, "RPBE": 2.36}}, "convergence_in_r²SCAN_at_295_K": {"meshes": {"electrons": [16, 16, 8], "phonons": [4, 4, 2], "scattering": [16, 16, 8]}, "compared_with": {"electrons": [24, 24, 12], "phonons": [6, 6, 3], "scattering": [24, 24, 12]}, "largest_change_of_the_resistivity_along_an_axis_percent": -2.0}, "run_times": ["r²SCAN relaxation of the crystal, with a search for lower electronic states, in the DFT code (6 atoms): 118 s on 32 vCPUs (AMD EPYC).", "PBEsol relaxation of the crystal, with a search for lower electronic states, in the DFT code (6 atoms): 50 s on 32 vCPUs (AMD EPYC 9755).", "RPBE relaxation of the crystal, with a search for lower electronic states, in the DFT code (6 atoms): 51 s on 32 vCPUs (Intel Xeon).", "r²SCAN phonons and phonon-limited resistivity, in the DFT code, 3 runs (6 atoms): 52 to 175 s each on one H100.", "PBEsol phonons and phonon-limited resistivity, in the DFT code (6 atoms): 55 s on one H100.", "RPBE phonons and phonon-limited resistivity, in the DFT code (6 atoms): 60 s on one H100.", "PBEsol phonons and phonon-limited resistivity, in the DFT code (6 atoms): 393 s on 32 vCPUs (AMD EPYC).", "RPBE phonons and phonon-limited resistivity, in the DFT code (6 atoms): 295 s on 32 vCPUs (AMD EPYC)."]}